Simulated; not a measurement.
{"formula": "Y5Sc4Mg", "space_group": "P2/m", "property": "magnetic ground state among collinear orders", "method": {"name": "r²SCAN", "program": "dft", "known_error": "On metals with no moment on V to Ni or in an f shell in our tests, it told rightly whether a magnet has a net moment or is an antiferromagnet in 4 of 7, gave moments to 7 of 18 that have no magnetic order, and made weak magnets' moments several times too large. Its competing phases and elements may have used any of our builds. Put on one zero, their energies agreed within 0.13 meV per atom in nine of ten, but about one magnetic run in fifty ended in another state."}, "notes": ["The moments are spins alone, and a site's is that within a sphere whose radius is about 0.4 of its atom's shortest bond.", "A label such as Y5 counts that element's sites, in the structure's order.", "r²SCAN can give a metal moments that are too large, or that the real one lacks, and can choose the wrong order."], "caution": "Some of these results are doubtful; see the notes after them.", "values": {"magnetic_order": "ferromagnetic", "kind_of_order_is_decided_in_this_method": false, "net_moment_μB_per_formula_unit": 5.25, "magnetisation_T": 0.21, "site_moments_μB": {"Y5": 0.33, "Y2": 0.31, "Y1": 0.26, "Y4": 0.14, "Y3": 0.18, "Sc3": 0.5, "Sc1": 0.49, "Sc4": 0.44, "Sc2": 0.45}, "spin_polarisation_at_fermi_level_percent": -5}, "structure": {"cell": {"a": 8.09, "b": 3.559, "c": 20.159, "beta": 92.49}, "sites": [["Y", "2m", 0.2089, 0, 0.7182], ["Y", "2m", 0.2252, 0, 0.3128], ["Y", "2m", 0.2628, 0, 0.8964], ["Y", "2m", 0.278, 0, 0.0893], ["Y", "2m", 0.2845, 0, 0.4851], ["Sc", "2n", 0.0404, 0.5, 0.5858], ["Sc", "2n", 0.0507, 0.5, 0.186], ["Sc", "2n", 0.4504, 0.5, 0.6174], ["Sc", "2n", 0.4708, 0.5, 0.2102], ["Mg", "1b", 0, 0.5, 0], ["Mg", "1e", 0.5, 0.5, 0]], "relaxed_in": "r²SCAN", "starting_structure": "a calculated one from the Alexandria database"}, "ground_state": {"method": "r²SCAN", "program": "dft", "energy_above_hull_meV_per_atom": 50}, "notes_on_the_results": {"notes": ["By their coarse meshes of k-points, the list's energies can be several meV off.", "The runs in the list of orders had another structure, spin state or filling of the orbitals than the ground state, so their energies don't measure the coupling of its spins.", "The polarisation is averaged over about 0.1 eV, and is negative since it favours the minority spin.", "The crystal's relaxation began in space group P4/mmm with 10 atoms in the primitive cell, and didn't keep that symmetry.", "The magnetic order is undecided, since the lowest states are too close to rank with confidence. One of them has opposed spins and no net moment, and the values are for another.", "This is the lowest state found from 26 collinear starts. The list's distances and energies, per magnetic atom, are from rougher runs with fewer k-points, on one structure from earlier in the search, far from the final one. With the two compared states relaxed and with the full k-points, the best other state (spins opposed in 1/3 of the Sc–Y pairs at 3.38 Å) lies 1.8 meV per magnetic atom higher. The atoms that count as magnetic here are 3/5 of the Y and all of the Sc.", "Parallel spins gain 27 meV per magnetic atom by a distortion that changes the crystal's symmetry, to which an opposed order led, and the comparison allows for that."]}}